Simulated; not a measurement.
{"formula": "Cu2SiSeS2", "space_group": "Imm2", "property": "refractive index and optical absorption", "method": {"name": "r²SCAN by independent particles, moved to HSE06's gap, without excitons, local fields, phonons or spin–orbit coupling", "program": "dft", "known_error": "In our tests on 54 crystals with direct gaps over 1.2 eV, it missed the refractive index measured below the gap by 3% on average, while Abbe numbers were about a quarter too high, and absorption near the edge was often only half the measured."}, "notes": ["The onsets share the error of HSE06's gap. In our tests on 80 compounds of Cu or Ag, HSE06 missed the measured gap by 0.35 eV on average, and was usually too narrow.", "Coordinates of k are in the reciprocal axes of the conventional cell.", "The remaining notes are on the crystal's structure and ground state.", "r²SCAN puts Cu's and Ag's filled d levels too high, so such a compound's gap is typically 0.6 to 1.1 eV too narrow, and can close."], "caution": "Some of these results are doubtful; see the notes after them.", "values": {"refractive_index_at_long_wavelengths": 2.78, "electronic_permittivity": 7.74, "refractive_index_at_589_nm": 3.07, "refractive_index_at_589_nm_by_polarisation": {"along a": 2.99, "along b": 2.97, "along c": 3.24}, "birefringence_at_long_wavelengths": 0.062, "birefringence_at_589_nm": 0.267, "abbe_number": null, "onset_of_direct_absorption_at_1_per_μm_eV": 1.41, "onset_above_band_gap_eV": 0.14, "onset_of_direct_absorption_at_10_per_μm_eV": 3.35, "direct_absorption_at_589_nm_per_μm": 5.5, "efficiency_of_an_ideal_solar_cell_0.5_μm_thick_by_direct_absorption_percent": 28.2}, "structure": {"cell": {"a": 3.745, "b": 11.058, "c": 5.369}, "sites": [["Cu", "4d", 0, 0.3253, 0], ["Si", "2a", 0, 0, 0.0604], ["Se", "2b", 0, 0.5, 0.2856], ["S", "4d", 0, 0.1631, 0.2633]], "relaxed_in": "r²SCAN", "starting_structure": "a calculated one, made by putting other elements into a structure from the Materials Project or the Crystallography Open Database and relaxing it with the learned potential PET-OMat"}, "ground_state": {"method": "r²SCAN", "program": "dft", "energy_above_hull_meV_per_atom": 4, "magnetic_order": "none"}, "notes_on_the_results": {"notes": ["Every transition is moved up by 0.77 eV, which makes the least direct gap 1.34 eV, as in HSE06. The band gap in HSE06 is 1.27 eV, and without phonons nothing is absorbed between the two.", "The transition across r²SCAN's least direct gap, at the zone-boundary point k = (0, 1, 0), is forbidden or nearly so: its Kane energy 2|p|²/m is under 0.01 eV. No transition at that point up to 3.0 eV higher has a mean Kane energy of 1 eV.", "Some polarisation reaches 1 per μm at 1.38 eV, and at 1.77 eV all of them do, a spread of 0.39 eV. By axis, it is first reached at 1.38 eV along a, 1.76 eV along b and 1.77 eV along c.", "Up to 8 eV, the mean ε₂, smoothed, has peaks of 0.94 at 1.6 eV, 2.3 at 2.4 eV and 9.8 at 4.5 eV.", "Light of 589 nm lies above the direct gap, so the index there is the real part of a complex one, which we haven't tested and which can change fast with the wavelength. The mean index doesn't rise from 656 nm to 486, where it is 3.05 and 2.93, so it has no Abbe number.", "Sunlight (AM1.5G) offers 36.8 mA/cm² above the band gap of 1.27 eV, of which a film 500 nm thick on a mirror, with no reflection at its front, absorbs 31.6. With only the radiative loss of a perfect absorber with that gap, a film's efficiency would be 28.2%. That is as uncertain as the absorption near the edge.", "The shift exceeds the gap that it corrects, so the strength of the absorption near the edge is uncertain."]}, "run_times": {"this_property": ["HSE06 single point with band energies (6 atoms, 135 k-points, bands at 1 k-point): 30 s on 16 vCPUs (AMD EPYC).", "r²SCAN single point with independent-particle optics, 2 runs (6 atoms, 320 k-points): 22 s (1 k-point for the optics, 9 empty bands) and 5.2 min (23 empty bands) on 4 vCPUs (AMD EPYC).", "Together these used 30 vCPU-minutes."]}}